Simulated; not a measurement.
{"formula": "SrMg2Au", "space_group": "Cmcm", "property": "optical response and colour of a metal", "method": {"name": "r²SCAN", "program": "dft", "known_error": "In our tests on 21 metals, its reflectance near 633 nm missed the measured one by 4 percentage points in the median, but by 19 to 28 in copper, TiN and AuAl₂, and in an earlier test by 38 in VN."}, "notes": ["The spectrum is that of independent particles, without local fields or spin–orbit coupling. The free electrons' damping isn't calculated, but taken as 0.1 eV. The transitions between bands are smeared by 0.1 eV, and their lifetimes, which would smooth peaks and dips, are left out.", "A reflectance is a flat surface's at normal incidence, and the colour is that of its mirror reflection in daylight. They and ε are means over polarisations. The film is free-standing and has that mean ε, and the sunlight is AM1.5G. The sphere is far smaller than the wavelength, and a value for a range is a mean over photon energy. The dip is the lowest clear local minimum from 390 to 750 nm, and its place is only rough.", "r²SCAN puts the filled d bands of Au too high, so any transitions from them begin too low, in a true metal by some tenths of an eV.", "The lowest plasmon is taken as the first energy at which ε₁ rises through zero with an ε₂ under 2, or under 5 if that zero is sharp. The strongest peak of energy loss can lie far higher. Over 8 eV ε₁ often grazes zero, so the plasmon can be many eV wide, and another zero could have counted. Its energy hasn't been tested against measurement."], "values": {"unscreened_plasma_energy_of_free_electrons_eV": 4.31, "least_unscreened_plasma_energy_over_polarisations_eV": 3.7, "polarisation_of_plasmon_and_onset": "along a", "lowest_plasmon_eV": 8.71, "interband_onset_eV": null, "reflectance_percent": {"450 nm": 68, "550 nm": 55, "633 nm": 58, "650 nm": 59}, "permittivity_at_633_nm": {"ε1": -6.5, "ε2": 12}, "dip_in_reflectance": {"wavelength_nm": 560, "reflectance_percent": 54}, "interband_ε2": {"0.5 eV": 82, "0.75 eV": 42, "1 eV": 29, "1.25 eV": 19, "1.5 eV": 16, "2 eV": 12, "3 eV": 5.7, "5 eV": 2.8}, "plasmonic_quality_−ε1/ε2_at_633_nm": 0.53, "colour_CIELAB": {"L*": 80, "a*": 5, "b*": -9, "C*": 10}, "sunlight_absorbed_by_an_opaque_piece_percent": 32, "daylight_through_a_10_nm_film_percent": 32, "width_of_hyperbolic_range_eV": 0.0, "absorption_of_a_small_sphere_in_water_um2_per_um3": {"400 to 700 nm": 20, "700 to 1350 nm": 6.1}, "mean_interband_ε2_from_800_to_2500_nm": 33}, "structure": {"cell": {"a": 4.408, "b": 11.366, "c": 8.356}, "sites": [["Sr", "4c", 0, 0.0526, 0.25], ["Mg", "8f", 0, 0.3362, 0.0583], ["Au", "4c", 0, 0.7702, 0.25]], "relaxed_in": "r²SCAN", "starting_structure": "a calculated one from the Materials Cloud three-dimensional crystals database, as copied in the data set Massive Atomic Diversity"}, "ground_state": {"method": "r²SCAN", "program": "dft", "energy_above_hull_meV_per_atom": 0, "magnetic_order": "none"}, "notes_on_the_results": {"notes": ["The free electrons' plasma energy is 4.31 eV (4.9 along a, 3.7 along b and 4.3 along c). The plasmon is given for light polarised along a, where the crystal conducts best. With the transitions between bands, the lowest plasmon lies at 8.71 eV, where that polarisation's ε₁ rises through zero and ε₂, with the free electrons' part, is 0.90. By axis, the lowest plasmons are: none under 8 eV along a, 4.58 eV along b and none under 8 eV along c.", "Up to 8 eV, the mean ε₂ of the transitions between bands has a local peak of 3.0 at 5.4 eV. For light polarised along a, the ε₂ of the transitions between bands is already over 1 at 0.3 eV, the lowest energy that is looked at, so no onset is given. A clear window, in which it stays under 1 just above the plasmon, is looked for only where the plasmon lies under 5 eV.", "At 633 nm, by axis, ε is −10 + 13i along a, −3.7 + 10i along b and −5.7 + 13i along c. Depending on the polarisation, it reflects 66% along a, 52% along b and 57% along c, a contrast of 14 points.", "Between 0.5 and 5 eV, a small sphere of it in water absorbs with its most prominent peak at 4.07 eV, where its cross-section for each volume is 170 μm² per μm³ and ε is −3.1 + 1.8i for the polarisation that absorbs most. The sphere's plasmon needs ε₁ near −3.5 and a small ε₂.", "From 4.59 eV to 5.24 eV, ε₁ is negative for one polarisation and positive for another, and that is the widest of several such stretches. But to count as hyperbolic it has to be larger in size than ε₂ in both, and no such range is 0.05 eV wide. Within that stretch it comes nearest at 4.80 eV, where ε is −0.58 + 2.0i along a, 0.59 + 2.7i along b and −1.4 + 2.4i along c."]}, "run_times": {"this_property": ["r²SCAN single point with independent-particle optics (8 atoms, 288 k-points, 68 empty bands): 28 min on 4 vCPUs (AMD EPYC)."]}}